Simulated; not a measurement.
{"formula": "PrPd2O4", "space_group": "I4_1/a", "property": "band gap", "method": {"name": "HSE06, without phonons or spin–orbit coupling", "program": "our DFT code", "known_error": "In our tests HSE06 and r²SCAN disagreed on which magnets are half-metals, as on Co₂MnSi and Co₂FeSi, and we have no test of one spin's gap against measurement."}, "notes": ["HSE06 exaggerates a metal's splitting of the spins, and can make a half-metal of one that really has no such gap, or no moments.", "The calculation keeps the crystal's symmetry, so it could miss a gap that needs orbitals or charges to order, or atoms to pair.", "The remaining notes are on the crystal's structure and ground state.", "Pr is calculated as trivalent, with its 4f electrons held in the core, so their moment and levels are left out. Its PAW file is pslibrary's, regenerated with an added f projector that was set by agreement with VASP.", "Without a U, r²SCAN can turn an insulating oxide or halide with moments into a metal.", "r²SCAN can give a metal moments that are too large, or that the real one lacks, and can choose the wrong order."], "caution": "Some of these results are doubtful; see the notes after them.", "structure": {"origin_choice": 2, "cell": {"a": 5.904, "c": 10.231}, "sites": [["Pr", "4a", 0, 0.25, 0.125], ["Pd", "8d", 0, 0, 0.5], ["O", "16f", 0.1487, 0.0466, 0.3248]], "relaxed_in": "r²SCAN", "starting_structure": "a calculated one from the Materials Project"}, "values": {"band_gap_eV": 0.0, "gap_of_one_spin_eV": 3.01, "sizes_of_the_largest_moments_within_atomic_spheres_μB": {"Pd": 0.33}}, "ground_state": {"method": "r²SCAN", "program": "our DFT code", "energy_above_hull_meV_per_atom": 0, "band_gap_eV": 0.0, "magnetic_order_without_4f_moments": "ferromagnetic", "kind_of_order_is_decided_in_this_method": false}, "notes_on_the_results": {"notes": ["The bands touch, cross or nearly do, so any gap is under 0.05 eV.", "The band edges aren't followed once the gap has closed, so how far the bands overlap or have crossed is unknown.", "It is a half-metal in HSE06: the majority spin has a gap of 3.01 eV, with the Fermi level about 0.2 eV above the gap's lower edge.", "HSE06's state is the lower of two that were found with the d or f orbitals filled differently, by 5 meV per atom.", "In r²SCAN it isn't a half-metal.", "HSE06's run for the gap ends with other moments than the ground state's: the net moment per formula unit goes from 0.31 to 1.00 μB.", "The remaining notes are on the crystal's structure and ground state.", "The magnetic order is undecided, since the runs disagree on how the lowest states rank."]}, "run_times": {"this_property": ["Our DFT code, HSE06 single point with band energies, 2 runs (14 atoms, 5×5×5 k-mesh, bands at 12 k-points, spin-polarised): 9.0 to 11 min each on 16 vCPUs (AMD EPYC).", "Our DFT code, PBEsol+U single point, 2 runs (14 atoms, 16 k-points, spin-polarised): 7 to 8 s each on 4 vCPUs (AMD EPYC).", "Our DFT code, PBEsol+U search for the lowest filling of the orbitals (14 atoms, 16 k-points, spin-polarised, light settings): 37 s on 4 vCPUs (Intel Xeon).", "Together these used 5.3 vCPU-hours."]}}